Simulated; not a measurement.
{"formula": "VMo2Al", "space_group": "P4_2/mmc", "property": "plasma frequency and Fermi velocity", "method": {"name": "r²SCAN", "program": "The DFT code and BoltzTraP2 26.3.1", "known_error": "In our tests on 28 metals, its plasma frequencies missed the measured ones by 13% in the median and were mostly too high, most of all in the magnets Fe and FeSn, at 1.7 and 2.6 times the measured."}, "notes": ["BoltzTraP2 interpolated the bands from 420 irreducible k-points. The sums over the Fermi surface are at 300 K, without spin–orbit coupling. The plasma frequency is Drude's, unscreened. All electrons are taken to have one mean free path λ, which isn't calculated. Correlations that make electrons heavier are left out."], "values": {"plasma_frequency_eV": 2.62, "rms_fermi_velocity_1e5_m_per_s": 2.57, "resistivity_times_mean_free_path_1e-16_ohm_m2": 20.5, "lowest_plasma_frequency_eV": 2.36, "highest_plasma_frequency_eV": 3.06, "resistivity_times_mean_free_path_along_best_axis_1e-16_ohm_m2": 15.6, "resistivity_times_mean_free_path_along_worst_axis_1e-16_ohm_m2": 24.2}, "structure": {"cell": {"a": 4.924, "c": 4.846}, "sites": [["V", "2e", 0, 0, 0.25], ["Mo", "4k", 0.2482, 0.5, 0.5], ["Al", "2c", 0, 0.5, 0]], "relaxed_in": "r²SCAN", "starting_structure": "a calculated one from the Open Quantum Materials Database"}, "ground_state": {"method": "r²SCAN", "program": "dft", "energy_above_hull_meV_per_atom": 25, "magnetic_order": "none"}, "notes_on_the_results": {"notes": ["The plasma frequency is 2.36 eV in the ab plane and 3.06 along c, with a root mean square of 2.62. On their own k-mesh, these sums have 0.58 states per eV and atom at the Fermi level.", "The resistivity times λ is 24.2 × 10⁻¹⁶ Ω m² in the ab plane and 15.6 along c, with a harmonic mean of 20.5.", "The remaining notes are on the crystal's structure and ground state.", "Another structure of this formula, one from OQMD in space group Ama2, lies 19 meV per atom below the crystal."]}, "run_times": {"this_property": ["r²SCAN single point with band energies, 2 runs (8 atoms, 360 k-points): 17 s (bands at 70 k-points) and 20 s (bands at 180 k-points) on 4 vCPUs (Intel Xeon).", "r²SCAN single point with band energies, 3 runs (8 atoms, 360 k-points): from 7 s (bands at 320 k-points) to 9 s (bands at 420 k-points) on 16 vCPUs (AMD EPYC), summing to 24 s.", "BoltzTraP2, band interpolation and Boltzmann transport, 3 runs (8 atoms, 9 bands): from 4 s (70 irreducible k-points) to 4 s (420 irreducible k-points) on 4 vCPUs (Intel Xeon), summing to 12 s.", "Together these used 9.7 vCPU-minutes."]}}